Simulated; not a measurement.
{"formula": "Tl2Pb(SeO4)2", "space_group": "R-3m", "property": "band gap under pressure", "method": {"name": "r²SCAN+rVV10, from cells of slightly less and more volume with the shape and atoms relaxed, at 0 K", "program": "dft", "known_error": "In our tests of r²SCAN on nine mostly stiff crystals without moments, the gap's dE/d ln V was on average 1.0 eV from the measured one and its dE/dP 7 meV per GPa, though a soft crystal's error per GPa can be many times that."}, "notes": ["The slopes leave out spin–orbit coupling, which can change them.", "The remaining notes are on the crystal's structure and ground state.", "The gap in r²SCAN+rVV10 is typically 20 to 30% too narrow, by our tests.", "With spin–orbit coupling a gap in r²SCAN+rVV10 is usually too narrow, so it needn't be nearer the real one than the gap without."], "caution": "Some of these results are doubtful; see the notes after them.", "structure": {"cell": {"a": 5.724, "c": 21.971}, "sites": [["Tl", "6c", 0, 0, 0.2002], ["Pb", "3a", 0, 0, 0], ["Se", "6c", 0, 0, 0.3965], ["O", "6c", 0, 0, 0.3218], ["O", "18h", 0.157, 0.843, 0.5779]], "relaxed_in": "r²SCAN+rVV10", "starting_structure": "a calculated one from the Materials Cloud three-dimensional crystals database, as copied in the data set Massive Atomic Diversity"}, "values": {"gap_slope_with_pressure_meV_per_GPa": null, "gap_slope_with_log_volume_eV": null, "least_direct_gap_slope_with_log_volume_eV": null, "hydrostatic_bulk_modulus_GPa": 47.2}, "ground_state": {"method": "r²SCAN+rVV10", "program": "dft", "energy_above_hull_meV_per_atom": 0, "band_gap_eV": 3.93, "band_gap_with_spin_orbit_eV": 3.7, "magnetic_order": "none"}, "notes_on_the_results": {"notes": ["With 2% less and more volume (steps of 0.02 in ln V), and the shape and atoms relaxed, the pressure changes by +1.02 and −0.87 GPa, which is a bulk modulus of 47.2 GPa. Each 1% of volume changes a by 0.32% and c by 0.36%.", "The r²SCAN+rVV10 gap changes by −36 meV when squeezed and by +27 meV when stretched. Those make no single slope. The squeezed side alone gives a dE/d ln V of 1.81 eV and the stretched side 1.34, and neither counts as a result.", "The least direct gap changes by −4 meV when squeezed and by −4 meV when stretched. Those make no single slope. The squeezed side alone gives a dE/d ln V of 0.21 eV and the stretched side −0.19, and neither counts as a result."]}, "run_times": {"this_property": ["r²SCAN+rVV10 relaxation in a fixed cell, 7 runs (13 atoms, 196 k-points): from 8 s (1 step) to 17 s (5 steps) on 16 vCPUs (AMD EPYC), summing to 86 s.", "r²SCAN+rVV10 single point with band energies, 3 runs (13 atoms, bands at 31 k-points): from 9 s (4×4×4 k-mesh) to 9 s (49 k-points) on 4 vCPUs (AMD EPYC), summing to 27 s.", "Together these used 25 vCPU-minutes."]}}